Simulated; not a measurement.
{"formula": "PdSe", "space_group": "P4_2/mbc", "property": "relaxed structure and ground state", "method": {"name": "r²SCAN+D4", "program": "dft", "in_general": "The crystal is relaxed with density functional theory in a plane-wave PAW code, using r²SCAN+D4, with spin. That is r²SCAN, a meta-GGA functional, with the D4 correction for dispersion forces. DFT starts from a learned potential's guess (PET-MAD or PET-OMat) where that lies near the starting structure, and from the starting structure too where the guess goes far. A few collinear magnetic orders are tried wherever a moment survives, and the relaxation keeps the starting symmetry unless such an order lowers it. All this is at 0 K, for perfectly ordered crystals, without zero-point energy, spin–orbit coupling or a Hubbard U. D4 adds an attraction between pairs of atoms, whose strength goes by their elements, their numbers of neighbours and their estimated charges, and a term for triples. For many elements the pairs' strength can change abruptly with the number of neighbours, which put steps of up to 40 meV per atom in the energies of their measured crystals as we scaled the cells. Such steps turned up with Be, Na, Mg, K, Ca, Cr, Mn, Fe, Co, Ni, Rb, Sr, Tc, Ru, Pd, In, Sn, Cs, Ba, Eu, Re, Os, Tl and Pb, though seldom with some of them. Smaller ones, of up to about 7 meV per atom, also turned up with some of the other elements, most often Mo and W."}, "notes": ["The dispersion term of r²SCAN+D4 can change abruptly with an atom's number of neighbours. As we scaled measured crystals' cells, this put steps of up to 23 meV per atom in the energies of some with Pd. We didn't check this crystal or its elements' references for such a step. One could make its cell and energy wrong."], "structure": {"cell": {"a": 11.656, "c": 7.024}, "sites": [["Pd", "8g", 0.1127, 0.6127, 0.25], ["Pd", "8h", 0.0454, 0.1308, 0], ["Pd", "8h", 0.2316, 0.3576, 0], ["Se", "8g", 0.4035, 0.9035, 0.25], ["Se", "16i", 0.11, 0.8226, 0.2249]], "relaxed_in": "r²SCAN+D4", "starting_structure": "a measured one from the Crystallography Open Database", "before_relaxation": {"space_group": "P4_2/mbc", "cell": {"a": 11.565, "c": 6.998}, "sites": [["Pd", "8g", 0.1126, 0.6126, 0.25], ["Pd", "8h", 0.0451, 0.1307, 0], ["Pd", "8h", 0.2318, 0.3578, 0], ["Se", "8g", 0.4033, 0.9033, 0.25], ["Se", "16i", 0.1101, 0.823, 0.2248]]}}, "values": {"volume_Å3_per_atom": 19.88, "density_g_per_cm3": 7.74, "formation_energy_eV_per_atom": -0.411, "band_gap_eV": 0.37, "least_direct_gap_eV": 0.52, "magnetic_order": "none"}, "measured": ["Measured at 153 K: a = 11.565 Å and c = 6.998 Å (Zeitschrift für Kristallographie - New Crystal Structures 216, 485, 2001; COD 8101145). The relaxed volume is 2.0% larger. In the measured cell, the relaxed fractional coordinates put every atom within 0.01 Å of its measured place."], "notes_on_the_results": {"notes": ["Relaxed PdSe: space group P4_2/mbc, 48 atoms in the primitive cell, 19.88 Å³ per atom, 7.74 g/cm³", "Neighbours: Pd1 has 4 Se at 2.45 Å [PdSe₄ square, angles 81 to 94°]. Pd2 has 4 Se (2 at 2.46 and 2 at 2.48 Å) [PdSe₄ square, angles 80 to 102°]. Pd3 has 4 Se (2 at 2.42 and 2 at 2.46 Å) [PdSe₄ square, angles 80 to 93°]. Se1 has 4 Pd (2 at 2.42 and 2 at 2.45 Å). Se2 has 4 Pd (1 at 2.45, 2 at 2.46 and 1 at 2.48 Å). The shortest Pd–Pd distance is 3.23 Å.", "Formation energy: −0.411 eV per atom, from fcc Pd (space group Fm-3m, ferromagnetic in r²SCAN+D4, unlike the real metal; the moments lower it by about 10 meV per atom) and trigonal Se (space group P3_121).", "Magnetism: no moments survive from a start with parallel spins.", "Band gap (r²SCAN+D4): 0.37 eV, indirect, from Γ to a point near k = (0.47, 0, 0.5). The least direct gap is 0.52 eV, at a point near k = (0.42, 0, 0.5). Here k is in the reciprocal axes of the conventional cell."]}, "run_times": {"this_calculation": ["The learned potential PET-MAD, first guess at the structure, which DFT may not use (48 atoms): 14 s on 4 vCPUs (AMD EPYC).", "r²SCAN+D4 single point, 3 runs (48 atoms): from 30 s (12 k-points, spin-polarised) to 40 s (64 k-points) on 16 vCPUs (AMD EPYC), summing to 1.8 min.", "r²SCAN+D4 relaxation (48 atoms, 24 k-points, 6 steps): 39 s on 16 vCPUs (AMD EPYC).", "r²SCAN+D4 single point with band energies, 3 runs (48 atoms, 24 k-points): from 27 s (bands at 13 k-points) to 53 s (bands at 25 k-points) on 16 vCPUs (AMD EPYC), summing to 1.9 min.", "Together these used 70 vCPU-minutes."]}}